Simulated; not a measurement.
{"formula": "GeI2", "space_group": "P-3m1", "property": "surface energy and band edges", "of": {"face": "(1 0 -1 1)", "termination": "I, with Ge at 1.90 Å beneath it as cut"}, "method": {"name": "r²SCAN+rVV10 on a slab, with HSE06 for the band edges that are marked so", "program": "dft", "known_error": "In our tests on ten faces, ionisation energies were on average 0.4 eV off in HSE06 and 0.8 in r²SCAN, and up to 1.1 and 1.7 too low (MgO), and seven faces' affinities 0.3 and 0.4 eV off on average, and up to 0.9 and 1.2; the surface energy is untested."}, "notes": ["Layers, chains or molecules can stay where the learned potential left them, with forces under the limit, so the outer atoms' moves are unsure.", "The cut isn't flat, but goes round some atoms.", "The cut breaks 6.1 Ge–I (3.00 Å) bonds per nm², for the two new faces together.", "The slab is bare and stoichiometric. A learned potential (PET-OMat) chose its cut and starting positions, from which r²SCAN+rVV10 relaxed it, with its middle held. A reconstruction may have been missed.", "The remaining notes are on the crystal's structure and ground state.", "The gap of a halide in r²SCAN+rVV10 is typically 25 to 35% too narrow, by our tests.", "With spin–orbit coupling a gap in r²SCAN+rVV10 is usually too narrow, so it needn't be nearer the real one than the gap without."], "structure": {"cell": {"a": 4.223, "c": 6.895}, "sites": [["Ge", "1a", 0, 0, 0], ["I", "2d", "1/3", "2/3", 0.2534]], "relaxed_in": "r²SCAN+rVV10", "starting_structure": "a calculated one from the Materials Cloud three-dimensional crystals database, as copied in the data set Massive Atomic Diversity", "slab": {"atoms": 21, "thickness_A": 22.6, "surface_cell": {"a": 4.22, "b": 8.09, "gamma": 74.9}}}, "values": {"surface_energy_J_per_m2": 0.26, "ionisation_energy_eV": 6.03, "electron_affinity_eV": 3.84, "ionisation_energy_hse06_eV": 6.3, "electron_affinity_hse06_eV": 3.71, "gap_at_face_eV": 2.19, "tensile_surface_stress_averaged_over_directions_N_per_m": 0.1, "outer_atoms_move_out_from_slab_middle_A": {"I": -0.01}}, "ground_state": {"method": "r²SCAN+rVV10", "program": "dft", "energy_above_hull_meV_per_atom": 0, "magnetic_order": "none"}, "notes_on_the_results": {"notes": ["The values leave out spin–orbit coupling, which takes the crystal's gap from 2.19 to 2.05 eV, and can move both band edges."]}, "run_times": {"this_property": ["The learned potential PET-OMat, first guess at the structure, which DFT may not use (3 atoms): 8 s on 4 vCPUs (Intel Xeon).", "The learned potential PET-OMat, screening and relaxations of candidate slabs, 3 runs (at most 128 atoms): from 26 s (1 face) to 71 s (12 faces) on 16 vCPUs (AMD EPYC), summing to 2.0 min.", "r²SCAN+rVV10 relaxation in a fixed cell, 2 runs (16 k-points, cell with vacuum, 2 steps): 5 s (6 atoms) and 12 s (9 atoms) on 4 vCPUs.", "r²SCAN+rVV10 relaxation in a fixed cell, 4 runs (cell with vacuum): from 11 s (15 atoms, 12 k-points, 4 steps) to 29 s (21 atoms, 12 k-points, 7 steps) on 16 vCPUs (Intel Xeon), summing to 87 s.", "r²SCAN+rVV10 single point, 9 runs: from 3 s (3 atoms, 100 k-points) to 22 s (15 atoms, 6 k-points, cell with vacuum) on 4 vCPUs, summing to 1.7 min.", "r²SCAN+rVV10 single point, 3 runs (15 k-points, cell with vacuum): from 11 s to 18 s (both of those: 21 atoms) on 16 vCPUs (Intel Xeon), summing to 41 s.", "r²SCAN+rVV10 single point with band energies, 3 runs: from 6 s (3 atoms, 75 k-points, bands at 1 k-point) to 20 s (9 atoms, 25 k-points, bands at 16 k-points, cell with vacuum) on 4 vCPUs (Intel Xeon), summing to 33 s.", "r²SCAN+rVV10 single point with band energies, 2 runs (21 atoms, 15 k-points, cell with vacuum): 28 s (bands at 26 k-points) and 46 s (bands at 35 k-points) on 16 vCPUs (Intel Xeon).", "HSE06 single point with band energies (3 atoms, 144 k-points, bands at 3 k-points): 14 s on 16 vCPUs (AMD EPYC).", "HSE06 single point, 3 runs (cell with vacuum): from 7 s (6 atoms, 9 k-points) to 31 s (15 atoms, 6 k-points) on 16 vCPUs (Intel Xeon), summing to 59 s.", "Together these used 1.9 vCPU-hours.", "These runs were for 3 cuts of its faces together."]}}